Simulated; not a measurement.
{"formula": "Ba6Sb2P", "space_group": "P2_1/c", "property": "orbital make-up of the electronic states", "method": {"name": "r²SCAN+rVV10, with Löwdin's projections of the states", "program": "our DFT code", "known_error": "In our tests on 61 crystals, our DFT code and VASP agreed within 0.05 eV on a centre and 1 point on a share nine times in ten, but another choice of orbitals often changes a share by 10 to 60% of itself, and typically moves a centre by 0.1 eV, or by 0.3 for an early metal's d and 0.7 for a metal's p."}, "notes": ["Our DFT code projects the states on free atoms' orbitals, made orthogonal by Löwdin's method, and our own script averages over energy, so counts and shares are approximate.", "The values leave out spin–orbit coupling."], "caution": "The crystal's structure or ground state is in some doubt; see the notes after the results.", "values": {"filled_shells": null, "shares_at_the_fermi_level_percent": null}, "structure": {"cell": {"a": 7.785, "b": 9.462, "c": 13.222, "beta": 124.22}, "sites": [["Ba", "4e", 0.1361, 0.0392, 0.2638], ["Ba", "4e", 0.208, 0.6993, 0.0579], ["Ba", "4e", 0.3949, 0.1627, 0.0618], ["Sb", "4e", 0.2992, 0.1138, 0.7425], ["P", "2a", 0, 0, 0]], "relaxed_in": "r²SCAN+rVV10", "starting_structure": "a calculated one from the Alexandria database"}, "ground_state": {"method": "r²SCAN+rVV10", "program": "our DFT code", "energy_above_hull_meV_per_atom": 58, "magnetic_order": "ferromagnetic", "kind_of_order_is_decided_in_this_method": false}, "notes_on_the_results": {"notes": ["A run for this analysis departs from the ground state's: a moment differs by 1.11 μB. So one of the two isn't converged, or they are in different states. For that reason its figures, which follow, don't count as the crystal's values. Filled states per atom, of the shells that this analysis covers, with their centre, and in brackets their mean energies around the 10% and the 90% mark: Ba 5p, 6.0 electrons at −14.36 eV (−14.66 to −14.15); Sb 5s, 1.8 electrons at −8.71 eV (−8.84 to −8.38); Sb 5p, 4.9 electrons at −1.92 eV (−2.62 to −1.42); P 3p, 5.0 electrons at −2.04 eV (−3.29 to −1.46). Energies are from the Fermi level, and states are counted down to −17 eV. A shell may have gaps between its marks, and a little weight in a distant band can pull either one far out.", "A run for this analysis departs from the ground state's: a moment differs by 1.11 μB. So one of the two isn't converged, or they are in different states. For that reason its figures, which follow, don't count as the crystal's values. States at the Fermi level, per eV and per atom of each element: Ba 5d 0.194, Sb 5s 0.003, Sb 5p 0.036 and P 3p 0.068. So the states there are 66% Ba 5d, 4% Sb 5p, 4% P 3p and 25% in other orbitals. The d shell of Ba is wide enough to take in part of its neighbours' states, so its share can be too high. All the states, of both spins, per eV and atom: 0.195 at the Fermi level. Below it they average 0.592 over 0.3 eV and 0.336 over 1.5 eV, and above it 0.404 and 0.985. Averaged over about 0.1 eV, the curve that gives those means has 0.747 at its own Fermi level, so the figures at the Fermi level depend much on how the states are smeared and sampled. Within 1.5 eV of the Fermi level, and averaged over about 0.1 eV, that density is highest (1.47) at the lower end of that range. It is lowest (0.008) at −1.15 eV.", "The remaining notes are on the crystal's structure and ground state.", "The magnetic order is undecided, since the lowest states are too close to rank with confidence. DFT often gives a metal weak moments that the real one lacks, so this one's may not be real."]}, "run_times": {"this_property": ["Our DFT code, r²SCAN+rVV10 single point with density of states, 4 runs (18 atoms, 378-point k-mesh for the density of states, spin-polarised): from 4.6 min (80 k-points) to 11 min (210 k-points) on 16 vCPUs, summing to 30 min.", "Of these, the runs added for the analysis of the shells (methods run: r²SCAN+rVV10) used 4.3 vCPU-hours.", "Of these, the runs added for the analysis of the Fermi level (methods run: r²SCAN+rVV10) used 3.7 vCPU-hours.", "A calculation may also rest on runs that weren't added for it."]}}